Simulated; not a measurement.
{"title": "SF₆ breaking its S–F bond, on bare Pt(111)", "sort": "an etchant's dissociation", "process": "chemical etching, by neutral molecules or atoms in a vacuum, with no ions, light or solvent", "equation": "the surface + SF₆(g) → 3 F (each on 1 Pt) + SF₃ (near the surface, with no covalent bond to it), where the SF₃ is held as a cation, with a Bader charge of +0.7", "notation": "A star marks an atom that is bound to the rest of the solid, a dot a dangling bond, and (g) one molecule or atom in the gas.", "surface": "bare Pt(111).", "molecules": ["SF₆, sulfur hexafluoride"], "series": [{"series": "A molecule breaks one of its bonds on a bare surface (the surface: bare Pt(111))", "what_changes": "the etchant", "here": "SF₆"}, {"series": "A molecule breaks one of its bonds on a bare surface (the etchant: SF₆)", "what_changes": "the surface and its site", "here": "bare Pt(111)"}], "method": {"slab": "The slab was cut from the bulk crystal, with 4 atomic layers. The lowest 2 are held at the bulk's places. For this record DFT relaxed all but the 32 held atoms of the slab's 64 (Pt₆₄), in a periodic cell of 11.10 by 11.10 Å at 120° (1.07 nm²) that is 25 Å high.", "dft": "Plane-wave PAW DFT, with a cutoff of 570 eV (around which the plane waves fade out), a 3×3 mesh of k-points centred on Γ, Gaussian smearing of 0.2 eV and a dipole correction. Each gas is one molecule in a box, at the same cutoff. Structures were converged on r²SCAN+rVV10's own forces, to 0.03 eV/Å unless a doubt says otherwise, by our optimiser, in which a learned potential only chooses the next point. Each energy is then a single point with a search for lower electronic states, magnetic ones included. The values in rev-vdW-DF2 and RPBE are such single points on r²SCAN+rVV10's structures, and not those methods' own minima or saddles. RPBE has no dispersion term, so can put a state that dispersion binds, as it does a large adsorbed molecule, far too high.", "search": "Paths were searched with the potential PET-MAD (PET-MAD-S 1.6, learned from r²SCAN without spin), with D3(BJ) added. From 2 choices of reacting atoms it relaxed 109 poses with the bonds half made, tried to climb from 20 of them to saddles, and drove the bonds from 10 other starts, and found 25 paths, repeats included. The choices were of these sorts: with only F drawn to Pt; with F drawn to Pt and S to Pt. 5 of the lowest paths were then tried in DFT. The record gives one that runs downhill from the gas if there is one, and otherwise the lowest, preferring those without side reactions. Each saddle has a negative curvature in DFT, and was followed down on both sides. A lower path, or another reaction altogether, may exist. Any barrier between the gas and the path's start wasn't searched for in DFT. Beside those counts, a second search from 32 new starts, with another learned potential, offered DFT two further paths. The path that is given came from it. The lowest product was sought from poses of the whole gas, and then by 608 relaxations in another learned potential, with the fragments set down at random sites or as in like cases' products. DFT relaxed 6 of the forms that those searches gave. The times that are listed leave out those searches' runs on the potentials.", "zero_point_terms": "They are harmonic, from the vibrations of 9 atoms at and around the reacting bonds, with all the others held.", "warnings": "The optimiser's points go through the program's interface for dynamics, which can warn of a trajectory's energy whenever the search jumps to an unrelated structure. A real change of electronic state at a given structure shows against its single point, and is then listed as a doubt."}, "known_errors": ["This sort of step hasn't been checked against measurements. Where 17 saddles from the same search were set against experiments, mostly for small molecules on silicon and metals, r²SCAN+rVV10's energy from the gas was off by 0.38 eV on average (70% of their mean size), and too low in 16. In a related check of 14 measured bonds of H, O, Cl and I atoms to metals, r²SCAN+rVV10 overbound by a mean 12% (28% in the four with a halogen), where RPBE erred by 5%.", "In a random 44 steps with a whole barrier, a harder search from another seed moved that by a mean 0.04 eV (3%), and lowered no highest saddle by over 0.05 eV, but in two it found only a barrier 0.3 or 0.5 eV (5 or 48%) higher. Of eight with a partial or stray path, it lowered one by 1.05 eV (75% of those barriers' mean). Of 11 with no barrier, it gave a saddle in one. ", "Energies are electronic ones, extrapolated to no smearing, with no zero-point, thermal or entropy terms and no spin–orbit coupling. They hold for this slab and coverage, and the slab's size wasn't varied for this case."], "doubts": ["Some of these results are doubtful; see the notes after them."], "reacting_bonds": {"mechanism_searched": "One S–F bond parts. The halves were drawn towards open atoms of the surface, but are free to end anywhere, or to part further.", "site_and_mechanism": "with F drawn to Pt and S to Pt", "bonds_to_break": ["F66–S65"], "pairs_that_the_search_drew_together": ["Pt49–F66", "Pt50–S65"]}, "outcome": "One saddle was found on the path. The lowest product found with no other bond of the gas parted is F (on 1 Pt) + SF₅ (on 1 Pt).", "values": [{"quantity": "barrier", "definition": "The energy of the saddle less that of the path's start.", "eV": {"r²SCAN+rVV10": 1.24, "rev-vdW-DF2": 0.88, "RPBE": 1.17}, "agreement": "The slab's 2 methods with dispersion span 0.36 eV, or 29% of r²SCAN+rVV10's value.", "zero_point_term_to_add_eV": {"r²SCAN+rVV10": -0.17}}, {"quantity": "saddle's energy from the gas", "definition": "The energy of the saddle less that of the reactants apart. It's negative where the saddle lies below the gas's level.", "eV": {"r²SCAN+rVV10": 0.92, "rev-vdW-DF2": 0.69, "RPBE": 1.37}, "agreement": "The slab's 2 methods with dispersion agree on the sign, and span 0.23 eV, or 25% of r²SCAN+rVV10's value. RPBE, without dispersion, has the same sign as r²SCAN+rVV10.", "zero_point_term_to_add_eV": {"r²SCAN+rVV10": -0.17}}, {"quantity": "reverse barrier", "definition": "The energy of the saddle less that of the path's end.", "eV": {"r²SCAN+rVV10": 1.24, "rev-vdW-DF2": 1.12, "RPBE": 0.94}, "agreement": "The slab's 2 methods with dispersion span 0.12 eV, or 10% of r²SCAN+rVV10's value.", "zero_point_term_to_add_eV": {"r²SCAN+rVV10": -0.02}}, {"quantity": "largest rise", "definition": "Each method's own largest rise from one state to a later one, between the reactants and the products, among the states that it calculated. In r²SCAN+rVV10 it's from the path's start to the saddle.", "eV": {"r²SCAN+rVV10": 1.24, "rev-vdW-DF2": 0.88, "RPBE": 1.37}, "agreement": "The slab's 2 methods with dispersion span 0.36 eV, or 29% of r²SCAN+rVV10's value.", "zero_point_term_to_add_eV": {"r²SCAN+rVV10": -0.17}}, {"quantity": "adsorption energy", "definition": "The energy of the path's start less that of the reactants apart. It's negative where the gas binds, before it reacts. Only places near the reacting sites were searched.", "eV": {"r²SCAN+rVV10": -0.32, "rev-vdW-DF2": -0.19, "RPBE": 0.2}, "agreement": "The slab's 2 methods with dispersion agree on the sign, and span 0.13 eV, or 41% of r²SCAN+rVV10's value. RPBE, without dispersion, has the opposite sign to r²SCAN+rVV10.", "zero_point_term_to_add_eV": {"r²SCAN+rVV10": 0.0}}, {"quantity": "reaction energy", "definition": "The energy of the path's end less that of the reactants apart. It's negative where the step releases energy. The product is the minimum in which this path ends, and may not be the lowest.", "eV": {"r²SCAN+rVV10": -0.32, "rev-vdW-DF2": -0.42, "RPBE": 0.43}, "agreement": "The slab's 2 methods with dispersion agree on the sign, and span 0.10 eV, or 31% of r²SCAN+rVV10's value. RPBE, without dispersion, has the opposite sign to r²SCAN+rVV10.", "zero_point_term_to_add_eV": {"r²SCAN+rVV10": -0.15}}, {"quantity": "reaction energy to the lowest product found", "definition": "The energy of the same bond's splitting, to the lowest product of a separate search over sites and conformers, which a learned potential proposed and DFT relaxed. No path to that product was calculated. This case's series take this value. In it S65 is bonded to F71, F70, F67, F68, F69 and Pt57; F66 is bonded to Pt64. r²SCAN+rVV10 chose that product, and in rev-vdW-DF2 and RPBE the record's other one is lower.", "eV": {"r²SCAN+rVV10": -0.35, "rev-vdW-DF2": -0.17, "RPBE": 0.76}, "agreement": "The slab's 2 methods with dispersion agree on the sign, and span 0.18 eV, or 51% of r²SCAN+rVV10's value. RPBE, without dispersion, has the opposite sign to r²SCAN+rVV10."}], "rate_constants": {"about": "log₁₀ of rates in s⁻¹ over one saddle at one site, by harmonic transition-state theory. Each takes its method's energies, and r²SCAN+rVV10's quantum vibrations of the atoms that the zero-point terms cover, with those under 50 cm⁻¹ raised to that. The spread is that of the methods with dispersion. It isn't the whole error, since tunnelling, other paths, anharmonic motion and the other atoms' entropy are left out. None is given where a barrier is too low for the theory, or from a molecule that the method binds by under 3kT. They haven't been checked against measurements, and aren't rates of growth or etching.", "tables": [{"of": "From the gas over the saddle. It's for a free site and an ideal gas at 1 Torr, and holds while adsorbed molecules mostly desorb again. None is given where they would mostly fill the site.", "rates": [{"celsius": 25, "log10_per_second": {"r²SCAN+rVV10": -10.2, "rev-vdW-DF2": -6.4, "RPBE": -17.9}, "spread_in_decades": 3.8}, {"celsius": 250, "log10_per_second": {"r²SCAN+rVV10": -3.7, "rev-vdW-DF2": -1.6, "RPBE": -8.1}, "spread_in_decades": 2.1}, {"celsius": 600, "log10_per_second": {"r²SCAN+rVV10": 0.0, "rev-vdW-DF2": 1.3, "RPBE": -2.6}, "spread_in_decades": 1.3}]}, {"of": "From the path's start over the saddle. The molecule can desorb instead, so this doesn't rank gases by how readily they react.", "rates": [{"celsius": 25, "log10_per_second": {"r²SCAN+rVV10": -4.7, "rev-vdW-DF2": 1.2, "RPBE": null}, "spread_in_decades": 5.9}, {"celsius": 250, "log10_per_second": {"r²SCAN+rVV10": 3.6, "rev-vdW-DF2": 7.0, "RPBE": null}, "spread_in_decades": 3.4}, {"celsius": 600, "log10_per_second": {"r²SCAN+rVV10": 8.1, "rev-vdW-DF2": null, "RPBE": null}}]}, {"of": "Backwards from the path's end over the saddle.", "rates": [{"celsius": 25, "log10_per_second": {"r²SCAN+rVV10": -8.1, "rev-vdW-DF2": -6.0, "RPBE": -3.1}, "spread_in_decades": 2.1}, {"celsius": 250, "log10_per_second": {"r²SCAN+rVV10": 0.9, "rev-vdW-DF2": 2.0, "RPBE": 3.7}, "spread_in_decades": 1.1}, {"celsius": 600, "log10_per_second": {"r²SCAN+rVV10": 5.6, "rev-vdW-DF2": 6.3, "RPBE": 7.3}, "spread_in_decades": 0.7}]}]}, "notes": ["In rev-vdW-DF2 the atoms' moments differ much from r²SCAN+rVV10's in the saddle.", "In RPBE the atoms' moments differ much from r²SCAN+rVV10's in the saddle."], "states": {"about": "All of these are r²SCAN+rVV10's, unless a key names another method. An atom's number is its place in the cell, and a bonded neighbour is any atom within about 1.3 times the sum of the covalent radii, which at a saddle can be a mere contact. Energies count from the surface before the step, with any arriving gas far away. An imaginary wavenumber is from DFT's curvature along a direction that the optimiser's model gave, so its size is a lower limit. Atoms' moments are Hirshfeld's. Where a molecule has no bound empty level, its LUMO is a state of its box. A d band's centre is taken from 10 eV below the Fermi level to 5 eV above. The dipole is the whole cell's, and is positive where its positive end is on top.", "in_order": [{"state": "the surface before the step", "is": "a minimum", "bonded_neighbours_Å": {"Pt49": "9 Pt at 2.78 to 2.79", "Pt50": "9 Pt at 2.78 to 2.79"}, "bader_charges_e": {"Pt49": -0.05, "Pt50": -0.05}, "work_function_eV": 5.82, "d_band_centres_from_the_fermi_level_eV": {"Pt49": -2.43, "Pt50": -2.42}, "dipole_e_Å": 0.0}, {"state": "the arriving gas", "is": "a molecule of SF₆", "lengths_Å": {"F66–S65": 1.57}, "bonded_neighbours_Å": {"S65": "F67 1.57, F71 1.57, F69 1.57, F70 1.57, F66 1.57, F68 1.57", "F66": "S65 1.57"}, "bader_charges_e": {"S65": 4.15, "F66": -0.69}, "homo_lumo_gap_eV": {"r²SCAN+rVV10": 8.23}}, {"state": "the path's start", "is": "a minimum", "energy_eV": -0.32, "lengths_Å": {"F66–S65": 1.58, "Pt49–F66": 3.13, "Pt50–S65": 4.35}, "bonded_neighbours_Å": {"Pt49": "9 Pt at 2.77 to 2.78", "Pt50": "9 Pt at 2.77 to 2.78", "S65": "F71 1.57, F68 1.57, F70 1.57, F67 1.58, F69 1.58, F66 1.58", "F66": "S65 1.58"}, "bader_charges_e": {"Pt49": -0.03, "Pt50": -0.03, "S65": 4.14, "F66": -0.7, "sum over the atoms from the gas": -0.04}, "work_function_eV": 5.68, "dipole_e_Å": 0.08}, {"state": "the saddle", "is": "a saddle", "energy_eV": 0.92, "lengths_Å": {"F66–S65": 1.95, "Pt49–F66": 2.16, "Pt50–S65": 3.81}, "imaginary_wavenumber_per_cm": 365, "bonded_neighbours_Å": {"Pt49": "F66 2.16, 9 Pt at 2.75 to 2.89", "Pt50": "F69 2.19, 9 Pt at 2.75 to 2.89", "S65": "F71 1.57, F68 1.57, F70 1.63, F67 1.67, F69 1.92, F66 1.95", "F66": "S65 1.95, Pt49 2.16"}, "bader_charges_e": {"Pt49": 0.17, "Pt50": 0.15, "S65": 3.05, "F66": -0.56, "sum over the atoms from the gas": -0.66}, "moments_muB": {"cell": -4.18, "Pt49": -0.11, "Pt50": -0.11, "S65": 0.19, "F66": 0.08}, "work_function_eV": 6.14, "dipole_e_Å": -0.19, "other_bonds_since_the_reactants": "Pt50–F69 formed"}, {"state": "the path's end", "is": "a minimum", "energy_eV": -0.32, "lengths_Å": {"F66–S65": 2.25, "Pt49–F66": 2.04, "Pt50–S65": 3.55}, "bonded_neighbours_Å": {"Pt49": "F66 2.04, 9 Pt at 2.77 to 2.86", "Pt50": "F69 2.04, 9 Pt at 2.76 to 2.86", "S65": "F68 1.56, F71 1.56, F70 1.56", "F66": "Pt49 2.04"}, "bader_charges_e": {"Pt49": 0.25, "Pt50": 0.25, "S65": 2.71, "F66": -0.61, "sum over the atoms from the gas": -1.15}, "work_function_eV": 5.96, "dipole_e_Å": -0.08, "other_bonds_since_the_reactants": "Pt50–F69 and Pt54–F67 formed, and S65–F67 and S65–F69 parted"}]}, "structures": {"about": "Positions in Å of the reacting groups and the atoms that hold them, with the vacuum along +z. The minima and saddles are r²SCAN+rVV10's. The slab is periodic in its plane, so two bonded atoms may be printed a cell apart.", "the path's start": "Pt49 0.00 6.41 12.78; Pt50 -1.39 8.82 12.78; Pt54 1.39 8.82 12.78; S65 -0.12 7.88 16.83; F66 -0.10 6.60 15.90; F67 1.01 8.54 15.95; F68 0.98 7.23 17.75; F69 -1.22 8.53 15.91; F70 -1.25 7.22 17.71; F71 -0.14 9.15 17.76", "the saddle": "Pt49 0.02 6.35 12.81; Pt50 -1.42 8.85 12.80; Pt54 1.41 8.82 12.76; S65 -0.28 7.89 16.31; F66 -0.01 6.51 14.96; F67 1.06 8.68 15.71; F68 0.63 7.10 17.32; F69 -1.34 8.79 14.99; F70 -1.61 7.12 16.85; F71 -0.54 9.08 17.30", "the path's end": "Pt49 -0.01 6.36 12.85; Pt50 -1.44 8.83 12.85; Pt54 1.43 8.83 12.85; S65 -0.02 8.01 15.99; F66 -0.01 6.06 14.86; F67 1.67 8.99 14.86; F68 1.13 7.36 16.83; F69 -1.71 8.98 14.86; F70 -1.16 7.35 16.83; F71 -0.02 9.33 16.83"}, "notes_on_the_results": {"doubts": ["The program warned of the electronic state or energy of the lowest product (unconfirmed nonmagnetic state).", "By the path's end, S65–F67 and S65–F69 parted too. The search didn't ask for that, and the energies include it.", "The program warned of the electronic state or energy of the surface before the step (unconfirmed nonmagnetic state).", "The program warned of the electronic state or energy of the path's start (unconfirmed nonmagnetic state).", "The single point of the saddle has a force of 0.17 eV/Å, where the run that made its structure had 0.01. That run had no spin, and the single point has moments.", "The program warned of the electronic state or energy of the path's end (unconfirmed nonmagnetic state)."]}, "run_times": ["search for the step's paths with the learned potential PET-MAD and D3(BJ) (71 atoms): 2,556 s on 16 vCPUs (AMD EPYC).", "starts for a second search with the learned potential PET-MAD and D3(BJ) (71 atoms): 226 s on 8 vCPUs (AMD EPYC).", "searches for saddles and their ends with a learned potential, and not DFT (71 atoms): 53 s on one shared H100.", "single points on a second search's paths with the learned potential PET-MAD and D3(BJ) (71 atoms): 36 s on 4 vCPUs (AMD EPYC).", "r²SCAN+rVV10 relaxation, with the learned potential PET-MAD choosing the steps, 8 runs (64 to 71 atoms): 176 to 461 s each on 16 vCPUs (AMD EPYC 9755, Intel Xeon, Intel Xeon 6975P-C, Intel Xeon Platinum 8375C).", "r²SCAN+rVV10 single point, with a search for lower electronic states, 11 runs (64 to 71 atoms): 2,401 to 4,235 s each on 16 vCPUs (AMD EPYC, AMD EPYC 9755, Intel Xeon, Intel Xeon 6975P-C, Intel Xeon Platinum 8488C).", "r²SCAN+rVV10 relaxation of a molecule in the DFT code, with the learned potential PET-MAD choosing the steps (7 atoms): 19 s on 8 vCPUs (AMD EPYC).", "r²SCAN+rVV10 single point of a molecule in the DFT code, with a search for lower electronic states (7 atoms): 17 s on 8 vCPUs (AMD EPYC).", "r²SCAN+rVV10 search for saddles and their ends in the DFT code, with the learned potential PET-MAD choosing the steps (71 atoms): 7,906 s on 16 vCPUs (Intel Xeon 6975P-C).", "rev-vdW-DF2 single point, with a search for lower electronic states, 2 runs (64 to 71 atoms): 706 to 917 s each on 16 vCPUs (AMD EPYC, AMD EPYC 9755).", "RPBE single point, with a search for lower electronic states, 2 runs (64 to 71 atoms): 556 to 702 s each on 16 vCPUs (AMD EPYC 9755, Intel Xeon).", "rev-vdW-DF2 single point of a molecule in the DFT code, with a search for lower electronic states (7 atoms): 13 s on 8 vCPUs (AMD EPYC).", "RPBE single point of a molecule in the DFT code, with a search for lower electronic states (7 atoms): 8 s on 8 vCPUs (AMD EPYC).", "rev-vdW-DF2 single points on 3 structures in the DFT code, with a search for lower electronic states (71 atoms): 872 s on 32 vCPUs (AMD EPYC).", "RPBE single points on 3 structures in the DFT code, with a search for lower electronic states (71 atoms): 852 s on 32 vCPUs (AMD EPYC).", "r²SCAN+rVV10 force constants by finite differences in the DFT code, 4 runs (64 to 71 atoms): 995 to 4,443 s each on 16 vCPUs (AMD EPYC, Intel Xeon).", "r²SCAN+rVV10 force constants by finite differences in the DFT code (7 atoms): 94 s on 8 vCPUs (AMD EPYC)."]}